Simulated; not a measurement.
{"material": "TaSi₂ on AlN(10-10)", "family": "contacts to nitride semiconductors", "design": {"semiconductor": "AlN", "face": "(10-10)", "contact": "TaSi2"}, "name": "TaSi₂ on AlN(10-10)", "semiconductor": "AlN", "semiconductor_face": "(10-10)", "contact": "TaSi2", "contact_structure": "CrSi₂ type", "contact_space_group": "P6_222", "spin": "none, so any magnetic order is left out", "terminating_element": null, "segregated_element": null, "method": "Periodic cells of alternating semiconductor and contact, each with two interfaces and its own orientation of the contact, which takes the strain. The learned potential PET-MAD chose each cell's endings and arrangement. Our DFT code then relaxed all but the semiconductor's middle in r²SCAN (PAW, 480 eV). A barrier joins r²SCAN's Fermi level to the bulk's HSE06 band edges through the electrostatic potential in that middle, with spin–orbit coupling in the valence edge. It and the interface energy are means of the cell's two interfaces. The interface energy is against the bulk semiconductor and the strained contact, whose strain energy is the learned potential's, at the chemical potentials given, which are in the middle of any range that is left free, and against the pure element for any added atoms. That with no reservoir has each cell at the potentials that favour it least, of those that the two crystals allow. A relaxation has settled once its forces are under 0.12 eV/Å and the next step promises under 0.03 eV, or once they are under 0.35 eV/Å and two steps have gained under 0.03 eV.", "check_against_measurements": {"summary": "This method failed its comparison with measurements on such contacts. Against published electron barriers of 13 contacts on GaN and AlN, it was 1.16 eV off (root mean square), though studies of n-type and p-type layers differ by more than that among themselves. Within one study, the difference between two contacts was 1.00 eV off, which is worse than the 0.42 eV of predicting none. AlGaN₂, BN, most compounds and interface energies are unchecked. That comparison came before the search was made to favour stoichiometric faces, and a rerun of most of its cases was still worse than predicting none. The calculated gaps of GaN and AlN are 3.15 and 5.61 eV, against a measured 3.43 (Liu et al., MRS Proceedings) and 6.02 (Physical Review B 82, 075208, 2010). So these values are this method's, and aren't known to be a real contact's.", "properties": {}}, "notes": ["with one cell, the barrier is that of the arrangement found, and another search could give a different one", "every interface is clean and at 0 K; the search lets the outer 3 to 4 Å of each crystal mix, which for a reactive metal can take up most or all of the contact, as that may be only 11 Å thick", "the search is short and can miss the lowest arrangement, and the barriers have no image lowering or band bending", "the k-mesh is shifted to leave out the zone's centre, so states at a band's very edge aren't sampled; a negative barrier means that the Fermi level lies in the band, and its size is rough", "VASP supplied the band edges' small steps from the k-mesh to the true extrema, and the spin–orbit shift", "in choosing the cells, any more or less N than a stoichiometric face has was priced at whichever end of the semiconductor's range of chemical potentials favours it least"], "electron_barrier_eV": 2.09, "hole_barrier_eV": 3.52, "hse06_band_gap_eV": 5.61, "interface_energy_J_per_m2": 2.63, "interface_energy_with_no_reservoir_J_per_m2": 2.81, "values_are": "means over the cells", "cells_without_a_result": 0, "barrier_standard_error_eV": 0.27, "barrier_standard_error_is": "from the 0.27 eV by which such a contact's cells usually scatter", "chemical_potentials_against_the_elements_eV": {"Al": -1.63, "N": -1.63, "Ta": -0.69, "Si": -0.35}, "cells": [{"contact_face": "(10-10)", "contact_strains_percent": [4.1, -5.3], "area_angstrom2": 30.9, "formula": "Al36N36Si18Ta10", "electron_barrier_eV": 2.09, "hole_barrier_eV": 3.52, "interface_energy_J_per_m2": 2.63, "k_mesh": [6, 4, 1], "largest_force_eV_per_angstrom": 0.101, "relaxation_settled": true, "thickest_mixed_layer_angstrom": 0.0, "contact_atoms": 28, "contact_atoms_over_3.6_angstrom_from_the_semiconductors": 20, "structure_from_the_learned_potential": {"lattice_angstrom": [[0.0, 4.974, 0.0], [-6.212, 0.0, 0.0], [-0.881, 0.517, 38.186]], "species": ["Si", "Si", "Si", "Ta", "Ta", "Si", "Si", "Si", "Ta", "Al", "N", "Al", "N", "N", "Al", "Al", "N", "Al", "N", "N", "Al", "N", "N", "Al", "Al", "Al", "N", "Al", "N", "Al", "N", "Al", "N", "Al", "N", "Al", "N", "Al", "N", "Al", "N", "Al", "N", "Al", "N", "Al", "N", "Al", "N", "Al", "N", "Al", "N", "Al", "N", "Al", "N", "Al", "N", "Al", "N", "Al", "N", "Al", "N", "Al", "Al", "N", "N", "Al", "N", "N", "Al", "Al", "Al", "N", "N", "N", "N", "Al", "Al", "Si", "Ta", "Si", "Si", "Ta", "Ta", "Si", "Si", "Si", "Ta", "Si", "Si", "Si", "Ta", "Ta", "Si", "Si", "Si", "Ta"], "cartesian_positions_angstrom": [[-4.723, 0.808, -16.263], [-2.66, 3.237, -16.188], [-0.607, 2.0, -15.692], [-4.769, 3.19, -14.827], [-2.637, 0.773, -14.821], [-0.629, 4.531, -14.006], [-4.718, 0.644, -13.483], [-2.906, 2.898, -13.114], [-0.456, 2.13, -13.015], [-3.142, 0.058, -11.278], [-3.111, 3.119, -11.289], [-6.157, 4.93, -11.191], [-0.026, 3.054, -11.176], [-1.56, 0.599, -10.394], [-4.664, 2.482, -10.324], [-1.583, 2.502, -10.28], [-4.636, 0.589, -10.266], [-1.559, 4.981, -8.515], [-4.652, 3.077, -8.546], [-1.568, 3.084, -8.532], [-4.647, 4.97, -8.478], [-0.008, 0.594, -7.639], [-3.095, 0.598, -7.622], [-6.21, 2.493, -7.623], [-3.113, 2.492, -7.605], [-0.003, 0.013, -5.818], [-0.0, 3.087, -5.849], [-3.102, 0.012, -5.81], [-3.107, 3.089, -5.838], [-1.553, 2.501, -4.931], [-1.553, 0.602, -4.931], [-4.659, 2.501, -4.931], [-4.659, 0.602, -4.931], [-4.659, 0.014, -3.138], [-4.659, 3.089, -3.138], [-1.553, 0.014, -3.138], [-1.553, 3.089, -3.138], [0.0, 2.501, -2.242], [0.0, 0.602, -2.242], [-3.106, 2.501, -2.242], [-3.106, 0.602, -2.242], [-3.106, 0.014, -0.448], [-3.106, 3.089, -0.448], [0.0, 0.014, -0.448], [0.0, 3.089, -0.448], [-4.659, 2.501, 0.448], [-4.659, 0.602, 0.448], [-1.553, 2.501, 0.448], [-1.553, 0.602, 0.448], [-1.553, 0.014, 2.242], [-1.553, 3.089, 2.242], [-4.659, 0.014, 2.242], [-4.659, 3.089, 2.242], [-3.106, 2.501, 3.138], [-3.106, 0.602, 3.138], [0.0, 2.501, 3.138], [0.0, 0.602, 3.138], [0.0, 0.014, 4.931], [0.0, 3.089, 4.931], [-3.106, 0.014, 4.931], [-3.106, 3.089, 4.931], [-1.55, 2.5, 5.816], [-1.554, 0.601, 5.842], [-4.66, 2.5, 5.817], [-4.66, 0.602, 5.839], [-4.661, 4.981, 7.611], [-1.556, 4.982, 7.615], [-1.541, 3.084, 7.63], [-4.658, 3.084, 7.634], [-3.095, 2.489, 8.488], [-3.117, 0.596, 8.534], [-0.0, 0.596, 8.532], [-6.206, 2.492, 8.512], [-0.016, 4.982, 10.292], [-3.116, 4.982, 10.304], [-3.064, 3.088, 10.294], [-6.188, 3.089, 10.36], [-1.571, 0.603, 11.184], [-4.69, 0.639, 11.215], [-4.6, 2.544, 11.193], [-1.537, 2.508, 11.262], [-5.015, 0.401, 13.003], [-1.477, 5.031, 13.17], [-3.578, 3.455, 13.568], [-1.389, 2.52, 13.966], [-3.506, 1.207, 14.979], [-5.653, 3.779, 15.091], [-1.466, 5.02, 15.865], [-5.619, 1.274, 16.333], [-3.528, 3.776, 16.419], [-1.458, 2.522, 17.147], [-5.6, 3.851, 17.771], [-3.55, 1.202, 17.742], [-1.471, 5.018, 18.464], [-5.614, 1.296, 19.172], [-3.536, 3.779, 19.209], [-1.469, 2.531, 19.916], [-5.616, 3.691, 20.623], [-3.54, 1.361, 20.612], [-1.479, 5.013, 21.251]]}, "structure_relaxed_in_r2scan": {"lattice_angstrom": [[0.0, 4.974, 0.0], [-6.212, 0.0, 0.0], [-1.058, 0.463, 38.262]], "species": ["Si", "Si", "Si", "Ta", "Ta", "Si", "Si", "Si", "Ta", "Al", "N", "Al", "N", "N", "Al", "Al", "N", "Al", "N", "N", "Al", "N", "N", "Al", "Al", "Al", "N", "Al", "N", "Al", "N", "Al", "N", "Al", "N", "Al", "N", "Al", "N", "Al", "N", "Al", "N", "Al", "N", "Al", "N", "Al", "N", "Al", "N", "Al", "N", "Al", "N", "Al", "N", "Al", "N", "Al", "N", "Al", "N", "Al", "N", "Al", "Al", "N", "N", "Al", "N", "N", "Al", "Al", "Al", "N", "N", "N", "N", "Al", "Al", "Si", "Ta", "Si", "Si", "Ta", "Ta", "Si", "Si", "Si", "Ta", "Si", "Si", "Si", "Ta", "Ta", "Si", "Si", "Si", "Ta"], "cartesian_positions_angstrom": [[-4.56, 0.886, -16.324], [-2.483, 3.235, -16.265], [-0.439, 2.05, -15.774], [-4.603, 3.253, -14.895], [-2.463, 0.833, -14.877], [-0.424, 4.606, -13.999], [-4.564, 0.775, -13.504], [-2.804, 2.936, -13.153], [-0.342, 2.158, -13.059], [-3.165, 0.083, -11.262], [-3.089, 3.145, -11.308], [-6.189, 4.974, -11.241], [-0.013, 3.08, -11.167], [-1.589, 0.618, -10.355], [-4.656, 2.494, -10.362], [-1.57, 2.519, -10.31], [-4.658, 0.603, -10.252], [-1.567, 4.993, -8.535], [-4.648, 3.084, -8.542], [-1.567, 3.095, -8.526], [-4.657, 4.98, -8.494], [-0.014, 0.601, -7.627], [-3.103, 0.603, -7.612], [-6.21, 2.5, -7.641], [-3.112, 2.499, -7.62], [-0.004, 0.014, -5.831], [0.001, 3.087, -5.84], [-3.104, 0.014, -5.824], [-3.108, 3.09, -5.828], [-1.553, 2.501, -4.931], [-1.553, 0.602, -4.931], [-4.659, 2.501, -4.931], [-4.659, 0.602, -4.931], [-4.659, 0.014, -3.138], [-4.659, 3.089, -3.138], [-1.553, 0.014, -3.138], [-1.553, 3.089, -3.138], [0.0, 2.501, -2.242], [0.0, 0.602, -2.242], [-3.106, 2.501, -2.242], [-3.106, 0.602, -2.242], [-3.106, 0.014, -0.448], [-3.106, 3.089, -0.448], [0.0, 0.014, -0.448], [0.0, 3.089, -0.448], [-4.659, 2.501, 0.448], [-4.659, 0.602, 0.448], [-1.553, 2.501, 0.448], [-1.553, 0.602, 0.448], [-1.553, 0.014, 2.242], [-1.553, 3.089, 2.242], [-4.659, 0.014, 2.242], [-4.659, 3.089, 2.242], [-3.106, 2.501, 3.138], [-3.106, 0.602, 3.138], [0.0, 2.501, 3.138], [0.0, 0.602, 3.138], [0.0, 0.014, 4.931], [0.0, 3.089, 4.931], [-3.106, 0.014, 4.931], [-3.106, 3.089, 4.931], [-1.549, 2.501, 5.831], [-1.554, 0.602, 5.834], [-4.661, 2.501, 5.828], [-4.659, 0.603, 5.827], [-4.662, 4.986, 7.618], [-1.558, 4.987, 7.631], [-1.535, 3.088, 7.626], [-4.658, 3.089, 7.621], [-3.096, 2.494, 8.5], [-3.121, 0.6, 8.525], [0.002, 0.606, 8.522], [-6.198, 2.505, 8.543], [-0.009, 5.002, 10.309], [-3.139, 4.983, 10.33], [-3.065, 3.094, 10.266], [-6.168, 3.113, 10.361], [-1.579, 0.603, 11.142], [-4.704, 0.676, 11.238], [-4.573, 2.588, 11.25], [-1.535, 2.508, 11.26], [-5.053, 0.495, 13.055], [-1.465, 4.964, 13.12], [-3.584, 3.469, 13.528], [-1.39, 2.476, 13.887], [-3.493, 1.18, 14.958], [-5.654, 3.784, 15.047], [-1.463, 5.001, 15.876], [-5.627, 1.238, 16.319], [-3.527, 3.782, 16.419], [-1.473, 2.49, 17.175], [-5.606, 3.856, 17.735], [-3.566, 1.14, 17.711], [-1.478, 4.99, 18.434], [-5.615, 1.279, 19.182], [-3.543, 3.733, 19.201], [-1.469, 2.502, 19.955], [-5.608, 3.653, 20.65], [-3.546, 1.366, 20.647], [-1.473, 4.993, 21.262]]}}], "notes_on_the_results": {"notes": ["the search could add or remove atoms at the chemical potentials given, as if from a reservoir, and the interface energy includes what that gained; had the two crystals been their only source, with pure elements left over, the same cells would give 2.81 J/m², or less if those elements reacted in turn"]}, "run_times": ["structure search with the learned potential PET-MAD (100 atoms): 532 s on 16 vCPUs (AMD EPYC).", "r²SCAN relaxation in our DFT code (100 atoms): 109 s on 16 vCPUs (AMD EPYC).", "r²SCAN single point in our DFT code (100 atoms): 209 s on 16 vCPUs (AMD EPYC)."]}